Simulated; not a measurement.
{"material": "ScAl", "structure_type": "CsCl type", "space_group": "Pm-3m (221)", "method": "Plane-wave PAW DFT, on a perfect, fully ordered crystal. r²SCAN, PBEsol and RPBE each relaxed it at 0 K within its space group, and searched its primitive cell for a lower electronic or magnetic state. Each keeps its own lattice. The main method is r²SCAN, whose lattice and moments any further method takes, with no such search. Spin–orbit coupling is left out unless it's named. The linearised Boltzmann equation was solved with harmonic phonons and their couplings from density-functional perturbation theory. It leaves out thermal expansion, anharmonicity, defects, and scattering by other electrons or by spins. A mean resistivity is that of the mean conductivity. A mean free path is the Fermi surface's ρλ over the resistivity, unless it's weighted by the current.", "lab_check": "This method missed its lab check. At room temperature the main method differed from the measured phonon-limited resistivities of 10 compounds by a factor of 1.6 on average (7 too low). Studies of one compound can differ by 70%. It differed from 16 less certain values, most of which include defects' resistance, by a factor of 1.9 on average (15 too low).", "conventional_cell_by_method": {"r²SCAN": {"a_A": 3.3703}, "PBEsol": {"a_A": 3.3449}, "RPBE": {"a_A": 3.4108}}, "primitive_cell_in_r²SCAN": {"vectors_A": [[3.3703, 0.0, 0.0], [0.0, 3.3703, 0.0], [0.0, 0.0, 3.3703]], "fractional_sites": [["Sc", 0.5, 0.5, 0.5], ["Al", 0.0, 0.0, 0.0]]}, "by_method": {"r²SCAN": {"resistivity_uohm_cm": {"295 K": 14.5, "373 K": 18.8, "673 K": 35.4}, "at_295_K": {"mean_free_path_nm": 13.6, "current_weighted_mean_free_path_nm": 13.9}, "on_the_0_K_Fermi_surface": {"electron_phonon_coupling": 0.179, "transport_coupling": 0.191, "log_mean_phonon_meV": 18.5, "squared_plasma_energy_eV2": 13.4}}, "PBEsol": {"resistivity_uohm_cm": {"295 K": 15.3, "373 K": 20.0, "673 K": 37.9}, "at_295_K": {"mean_free_path_nm": 13.0, "current_weighted_mean_free_path_nm": 13.3}, "on_the_0_K_Fermi_surface": {"electron_phonon_coupling": 0.167, "transport_coupling": 0.187, "log_mean_phonon_meV": 18.4, "squared_plasma_energy_eV2": 12.2}}, "RPBE": {"resistivity_uohm_cm": {"295 K": 16.8, "373 K": 21.9, "673 K": 41.7}, "at_295_K": {"mean_free_path_nm": 11.6, "current_weighted_mean_free_path_nm": 12.0}, "on_the_0_K_Fermi_surface": {"electron_phonon_coupling": 0.183, "transport_coupling": 0.213, "log_mean_phonon_meV": 17.0, "squared_plasma_energy_eV2": 12.5}}}, "mean_resistivity_at_295_K": {"range_across_methods_as_percent_of_their_mean": 15.0, "over_copper's_in_the_same_functional": {"r²SCAN": 8.72, "PBEsol": 9.46, "RPBE": 9.01}}, "convergence_in_r²SCAN_at_295_K": {"meshes": {"electrons": [16, 16, 16], "phonons": [4, 4, 4], "scattering": [16, 16, 16]}, "compared_with": {"electrons": [24, 24, 24], "phonons": [6, 6, 6], "scattering": [24, 24, 24]}, "largest_change_of_the_resistivity_along_an_axis_percent": 0.1}, "run_times": ["r²SCAN relaxation of the crystal, with a search for lower electronic states, in the DFT code (2 atoms): 15 s on 16 vCPUs (AMD EPYC).", "PBEsol relaxation of the crystal, with a search for lower electronic states, in the DFT code (2 atoms): 18 s on 32 vCPUs (AMD EPYC).", "RPBE relaxation of the crystal, with a search for lower electronic states, in the DFT code (2 atoms): 17 s on 32 vCPUs (AMD EPYC).", "r²SCAN phonons and phonon-limited resistivity, in the DFT code, 3 runs (2 atoms): 74 to 187 s each on 32 vCPUs (AMD EPYC).", "PBEsol phonons and phonon-limited resistivity, in the DFT code, 2 runs (2 atoms): 68 to 97 s each on 32 vCPUs (AMD EPYC).", "RPBE phonons and phonon-limited resistivity, in the DFT code, 2 runs (2 atoms): 57 to 74 s each on 32 vCPUs (AMD EPYC)."]}